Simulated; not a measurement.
{"formula": "K3RaBr4", "space_group": "P6_3/mmc", "property": "electric field gradients and quadrupole couplings", "method": {"name": "r²SCAN+rVV10", "program": "dft", "known_error": "In our tests on 74 crystals, none a known magnet or with a U, 83 quadrupole couplings lay typically 10% from the measured ones, but small ones can be far off, and in four salts with nearly degenerate d orbitals Fe's Mössbauer splittings were mostly 1.6 to 3 times too large."}, "notes": ["The gradients are for atoms at rest. Vzz is the tensor's principal value of largest size. A coupling is the size of eQVzz/h, for the isotope's tabulated quadrupole moment Q (Stone, IAEA, INDC(NDS)-0833, 2021). A site's number counts its element's sites in the structure's order.", "We haven't compared a gradient at Ra with measurement, so the known error doesn't cover it.", "The gradients are those of the magnetic state, whose order, uneven filling of the orbitals or slight distortion can give a site a gradient or an asymmetry that the structure's symmetry forbids. Where it makes a site's atoms differ, the largest is given. An NQR line leaves out the hyperfine field of that order, which would split it.", "The values leave out spin–orbit coupling.", "The remaining notes are on the crystal's structure and ground state.", "Nearly all the compounds of Ra from which the hull is built are copies of like elements' compounds, so a missing competing phase is likelier than usual.", "Without a U, r²SCAN+rVV10 can turn an insulating oxide or halide with moments into a metal.", "r²SCAN+rVV10 can give a metal moments that are too large, or that the real one lacks, and can choose the wrong order."], "caution": "Some of these results are doubtful; see the notes after them.", "structure": {"cell": {"a": 4.62, "c": 31.756}, "sites": [["K", "2a", 0, 0, 0], ["K", "4f", "1/3", "2/3", 0.6188], ["Ra", "2c", "1/3", "2/3", 0.25], ["Br", "4e", 0, 0, 0.1776], ["Br", "4f", "1/3", "2/3", 0.0595]], "relaxed_in": "r²SCAN+rVV10", "starting_structure": "a guess, made by putting other elements into another crystal's structure, with its cell estimated from like compounds, by learned potentials and a fit to DFT's volumes"}, "values": {"sites": {"K1": {"Vzz_1e21_V_per_m2": -0.02}, "K2": {"Vzz_1e21_V_per_m2": -0.05, "asymmetry": 0.0, "isotope": "39K", "quadrupole_coupling_size_MHz": 0.08, "highest_NQR_line_MHz": 0.04}, "Ra": {"Vzz_1e21_V_per_m2": 4.03, "asymmetry": 0.0}, "Br1": {"Vzz_1e21_V_per_m2": 0.51, "asymmetry": 0.0, "Vzz_axis": "along c", "isotope": "79Br", "quadrupole_coupling_size_MHz": 3.78, "highest_NQR_line_MHz": 1.89}, "Br2": {"Vzz_1e21_V_per_m2": 0.05, "asymmetry": 0.0, "Vzz_axis": "along c", "isotope": "79Br", "quadrupole_coupling_size_MHz": 0.403, "highest_NQR_line_MHz": 0.202}}}, "ground_state": {"method": "r²SCAN+rVV10", "program": "dft", "energy_above_hull_meV_per_atom": 33, "magnetic_order": "ferromagnetic", "kind_of_order_is_decided_in_this_method": false}, "notes_on_the_results": {"notes": ["At Br2, a coarser mesh of k-points changes the gradient by 26%.", "By Löwdin's projections, Br1's p orbital along the axis of Vzz holds 1.85 electrons, and the two across it 1.86 each on average; Br2's p orbital along the axis of Vzz holds 1.93 electrons, and the two across it 1.93 each on average. These counts move charge from anions to cations, so they compare only between sites with like neighbours, and to about 0.03 electron. In our tests an imbalance of under 0.2 electron followed the gradient poorly.", "At K1, K2 and Ra, a coarser mesh of k-points may change the gradient by up to a quarter, or by 0.04 × 10²¹ V/m² where it is small.", "At K1 the asymmetry comes out as 0.00, and 39K's coupling and highest NQR line as 0.023 and 0.011 MHz. Only Vzz is given as a value, and it shows only that the gradient is near zero, since in a metal so small a one may be mostly the k-mesh's noise.", "The remaining notes are on the crystal's structure and ground state.", "The magnetic order is undecided, since the lowest states are too close to rank with confidence.", "The moments vanish in a run with spin–orbit coupling, so the magnetic order that is given may exist only without it."]}, "run_times": {"this_property": ["r²SCAN+rVV10 single point with electric field gradients, 2 runs (16 atoms, spin-polarised): 58 s (242 k-points) and 2.5 min (392 k-points) on 16 vCPUs (Intel Xeon).", "r²SCAN+rVV10 single point (16 atoms, 242 k-points, spin-polarised): 63 s on 16 vCPUs (Intel Xeon).", "Together these used 73 vCPU-minutes."]}}